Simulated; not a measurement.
{"formula": "MgZr2Ir9", "space_group": "P4/mmm", "property": "Mössbauer parameters", "of": {"nucleus": "193Ir"}, "method": {"name": "r²SCAN", "program": "dft", "known_error": "These runs use the DFT code's usual PAW data, as the ground state did."}, "notes": ["The hyperfine field rests on the calculated magnetic order, leaves out its orbital and dipolar parts, which can be as large, and isn't given as a value. It has hardly been tested at this nucleus, and may be several times off.", "Spin–orbit coupling is left out, which can move the gradients at and beside Ir. In our tests it moved some heavy elements' by next to nothing, and Bi's in Bi₂Se₃ by over half.", "The gradients are those of the magnetic state, whose order, uneven filling of the orbitals or slight distortion can give a site a gradient or an asymmetry that the structure's symmetry forbids.", "Where the asymmetry is near 1, the signs and Vzz's axis say little."], "caution": "Some of these results are doubtful; see the notes after them.", "values": {"sites": {"Ir1": {"isomer_shift_mm_per_s": 0.54, "quadrupole_splitting_mm_per_s": 0.19, "Vzz_1e21_V_per_m2": 1.26, "asymmetry": 0, "Vzz_axis": "along c", "contact_hyperfine_field_T": null}, "Ir2": {"isomer_shift_mm_per_s": 0.61, "quadrupole_splitting_mm_per_s": -1.03, "Vzz_1e21_V_per_m2": -6.38, "asymmetry": 0.55, "Vzz_axis": "at right angles to c", "contact_hyperfine_field_T": null}, "Ir3": {"isomer_shift_mm_per_s": 0.64, "quadrupole_splitting_mm_per_s": -1.33, "Vzz_1e21_V_per_m2": -8.65, "asymmetry": 0, "Vzz_axis": "along c", "contact_hyperfine_field_T": null}, "Ir4": {"isomer_shift_mm_per_s": 0.46, "quadrupole_splitting_mm_per_s": -1.29, "Vzz_1e21_V_per_m2": -7.5, "asymmetry": 0.87, "Vzz_axis": "at right angles to c", "contact_hyperfine_field_T": null}}, "mean_isomer_shift_mm_per_s": 0.54}, "structure": {"cell": {"a": 3.945, "c": 11.689}, "sites": [["Mg", "1a", 0, 0, 0], ["Zr", "2g", 0, 0, 0.3292], ["Ir", "1c", 0.5, 0.5, 0], ["Ir", "2e", 0, 0.5, 0.5], ["Ir", "2h", 0.5, 0.5, 0.3324], ["Ir", "4i", 0, 0.5, 0.1612]], "relaxed_in": "r²SCAN", "starting_structure": "a calculated one from the Alexandria database"}, "ground_state": {"method": "r²SCAN", "program": "dft", "energy_above_hull_meV_per_atom": 56, "magnetic_order": "antiferromagnetic"}, "notes_on_the_results": {"notes": ["The parameters are for atoms at rest. Velocities are for the γ ray of 73 keV. The splitting has the sign of eQVzz, for the ground level's tabulated quadrupole moment Q of +751 mb (Stone, IAEA, INDC(NDS)-0833, 2021). A site's number counts its element's sites in the structure's order.", "At Ir1, a coarser mesh of k-points changes the quadrupole splitting by 0.01 mm/s.", "At Ir1 the calculation gives a contact hyperfine field of size 4.5 T.", "At Ir2, a coarser mesh of k-points changes the quadrupole splitting by 0.05 mm/s.", "At Ir2 the calculation gives a contact hyperfine field of zero.", "At Ir3 the calculation gives a contact hyperfine field of size 5.2 T.", "At Ir4 the calculation gives a contact hyperfine field of size 3.1 T.", "By Löwdin's projections in the DFT code, Ir2's d orbitals hold 7.94 electrons, and dxy + dx²−y² − (dxz + dyz)/2 − dz² is +0.10, with z along the axis of Vzz; Ir3's d orbitals hold 7.94 electrons, and dxy + dx²−y² − (dxz + dyz)/2 − dz² is +0.09, with z along the axis of Vzz; Ir4's d orbitals hold 8.03 electrons, and dxy + dx²−y² − (dxz + dyz)/2 − dz² is +0.15, with z along the axis of Vzz. These counts move charge from anions to cations, so they compare only between sites with like neighbours, and to about 0.03 electron. A positive imbalance makes Vzz more positive, but uneven p orbitals, which aren't counted, often outweigh it.", "The isomer shift is against Ir metal, from the density at the nucleus by a straight line that is fitted to the measured shifts of 7 sites. So few sites make the known error itself unsure, and five of them are complex ions, which we calculated in salts of our own choice.", "The remaining notes are on the crystal's structure and ground state.", "DFT often gives a metal weak moments that the real one lacks, so this one's may not be real.", "The moments vanish in a run with spin–orbit coupling, so the magnetic order that is given may exist only without it."]}, "run_times": {"this_property": ["r²SCAN single point with electric field gradients (24 atoms, 512 k-points, spin-polarised): 4.4 min on 16 vCPUs (Intel Xeon).", "r²SCAN single point with electric field gradients on a coarser k-mesh as a check (24 atoms, 324 k-points, spin-polarised): 3.3 min on 16 vCPUs (Intel Xeon).", "r²SCAN single point (24 atoms, 324 k-points, spin-polarised): 46 s on 16 vCPUs (AMD EPYC).", "Together these used 2.3 vCPU-hours."]}}